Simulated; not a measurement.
{"formula": "In2O(PO4)", "space_group": "P-1", "property": "dielectric response", "method": {"name": "r²SCAN perturbation theory, at 0 K", "program": "dft", "known_error": "In our tests against measurements, in r²SCAN, electronic permittivities of main-group and closed-shell compounds were typically 4% too high (65 crystals), and static ones under 20 were 4% off (85, mostly measured at room temperature)."}, "notes": ["The indices and the reflectance, at normal incidence, hold well below the gap and above the vibrations, and the polarisability is by Clausius and Mossotti's relation. A single permittivity is a mean over directions, and the single index and the reflectance follow from the mean electronic permittivity. The principal indices are listed lowest first, and the birefringence is their spread.", "Tensors have x along a and y in the plane of a and b, and a Born tensor is that of the atom at its site's listed position, with a row for each direction of the field. An element's sites are numbered in the structure's order.", "The listed frequencies are harmonic, at Γ and transverse, with each degenerate set given once. Stability away from Γ wasn't calculated.", "The remaining notes are on the crystal's structure and ground state.", "The gap in r²SCAN is typically 20 to 30% too narrow, by our tests."], "structure": {"cell": {"a": 5.259, "b": 6.368, "c": 6.832, "alpha": 107.64, "beta": 109.26, "gamma": 95.76}, "sites": [["In", "2i", 0.0693, 0.2878, 0.0127], ["In", "2i", 0.3332, 0.8689, 0.7297], ["P", "2i", 0.334, 0.3195, 0.6042], ["O", "2i", 0.1014, 0.3064, 0.3896], ["O", "2i", 0.2085, 0.1752, 0.7112], ["O", "2i", 0.2559, 0.9865, 0.0359], ["O", "2i", 0.4216, 0.7674, 0.4375], ["O", "2i", 0.4434, 0.5639, 0.7749]], "relaxed_in": "r²SCAN", "starting_structure": "a measured one from the Crystallography Open Database"}, "values": {"static_permittivity": 12.2, "electronic_permittivity": 3.96, "ionic_permittivity": 8.2, "refractive_index": 1.99, "principal_refractive_indices": [1.898, 1.945, 2.122], "birefringence": 0.224, "reflectance_below_the_gap": 0.11, "electronic_polarisability_Å3_per_formula_unit": 11.9, "static_permittivity_tensor": [[11.7, -0.6, 0.4], [-0.6, 12.4, -0.5], [0.4, -0.5, 12.4]], "electronic_permittivity_tensor": [[3.81, -0.13, 0.02], [-0.13, 4.47, -0.06], [0.02, -0.06, 3.61]], "born_charges_e": [{"site": "In1", "mean": 3.05, "tensor": [[2.98, 0.02, -0.01], [-0.13, 3.39, -0.15], [0.01, -0.05, 2.77]]}, {"site": "In2", "mean": 3.5, "tensor": [[3.6, -0.11, -0.17], [-0.09, 3.54, 0.13], [0.01, 0.16, 3.37]]}, {"site": "P", "mean": 3.64, "tensor": [[3.62, 0.3, 0.47], [0.2, 3.34, -0.02], [-0.13, -0.18, 3.96]]}, {"site": "O1", "mean": -2.0, "tensor": [[-1.89, -0.07, -0.75], [-0.07, -1.37, 0.5], [-0.71, 0.37, -2.74]]}, {"site": "O2", "mean": -2.07, "tensor": [[-1.84, -0.29, 0.63], [-0.1, -2.5, 0.33], [0.64, 0.64, -1.85]]}, {"site": "O3", "mean": -2.29, "tensor": [[-2.32, -0.09, -0.08], [-0.32, -2.78, -0.15], [-0.12, -0.16, -1.76]]}, {"site": "O4", "mean": -1.81, "tensor": [[-2.38, 0.31, 0.33], [0.3, -1.23, -0.15], [0.6, -0.08, -1.83]]}, {"site": "O5", "mean": -2.02, "tensor": [[-1.77, -0.07, -0.43], [0.22, -2.38, -0.49], [-0.3, -0.69, -1.91]]}], "infrared_active_frequencies_cm-1": [109, 118, 142, 165, 186, 197, 230, 260, 333, 350, 401, 417, 447, 521, 543, 579, 597, 953, 979, 1022, 1062], "permittivity_that_each_adds": [0.94, 0.66, 1.63, 1.03, 0.71, 0.15, 0.37, 0.14, 0.44, 0.68, 0.2, 0.11, 0.14, 0.22, 0.1, 0.1, 0.09, 0.03, 0.16, 0.18, 0.13], "other_optical_frequencies_cm-1": [72, 107, 134, 145, 163, 168, 204, 218, 220, 247, 308, 346, 364, 406, 423, 453, 571, 594, 603, 636, 965, 980, 999, 1060], "highest_polar_longitudinal_frequency_cm-1": 1128}, "ground_state": {"method": "r²SCAN", "program": "dft", "energy_above_hull_meV_per_atom": 0, "magnetic_order": "none"}, "notes_on_the_results": {"notes": ["Of the 8.20 that the ions add to the mean permittivity, 1.63 comes from the vibration at 142 cm⁻¹ (kinetic energy 44% In, 42% O and 13% P), 1.03 from that at 165 cm⁻¹ (59% O and 35% In) and 0.94 from that at 109 cm⁻¹ (86% In and 10% O). The polar vibrations' mean frequency, weighted by what each adds and taken over inverse squares, is 167 cm⁻¹.", "The lowest optical vibration's kinetic energy is 94% In, and the highest one's 61% O and 39% P.", "The structure's symmetry forbids piezoelectricity."]}, "run_times": {"this_property": ["r²SCAN DFPT Γ-point phonons, permittivity and Born charges with their ground state (16 atoms, 80 k-points, 80-point k-mesh for the density and further k-points of its own for the field's response): 50 s on 16 vCPUs (AMD EPYC)."]}}